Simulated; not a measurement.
{"property": "adsorption energy", "adsorbate": "HNEtMe", "adsorbate_name": "ethylmethylamine", "adsorbate_formula": "C3H9N", "surface": "Ru(0001), with a quarter layer of O in hcp hollows (2×2)", "series": ["Adsorption of the secondary amines on Ru(0001), with a quarter layer of O in hcp hollows (2×2), changing the alkyl groups", "Adsorption of HNEtMe on the metals, nitrides and oxides that meet in selective deposition, changing the surface", "Adsorption of HNEtMe on Ru(0001), changing how the surface is ended"], "definition": "The energy of the slab with one adsorbate, less those of the relaxed clean slab and the free adsorbate, so that a negative one means binding. It has no zero-point, thermal or spin–orbit term.", "method": "Plane-wave PAW DFT, with a dipole correction and Gaussian smearing of 0.2 eV, extrapolated to none. r²SCAN+rVV10 relaxed the slabs at a cutoff of 570 eV with a shifted 2×2 mesh, and their energies are single points with a shifted 3×3 mesh. rev-vdW-DF2 and vdW-DF2 each relaxed the lowest structure and its references again, with no search of its own (so a looser form may be lower in it) and with the slab scaled to its own lattice, at 510 eV (570 for vdW-DF2). The free adsorbate is in a box, at Γ with 0.01 eV of smearing, relaxed from a conformer that the learned potential OrbMol chose. The DFT code's cutoffs are the middle of a smooth edge, and its single points have its search for lower electronic states. The slab's runs have no spin.", "slab": "The slab was cut from the bulk crystal, with 4 atomic layers. The lowest 2 are held at the bulk's places. Its cell has 64 Ru and 4 O, and one adsorbate on one side, which is 0.99 per nm².", "search": "The learned potential PET-MAD with D3 and another learned potential proposed poses from 240 starts and 48 further moves. DFT took a few steps in 10 trials, and went on to relax 4. The search was for the whole molecule, and didn't look for its reactions, whose products may lie much lower. Starts were put in contact, so a barrier may lie between the gas and a structure here.", "known_errors": "This sort of face wasn't checked against measurements. On others r²SCAN+rVV10 mostly bound small adsorbates too strongly, with mean errors of 23% for atoms, radicals and CO on bare metals, 31% for other molecules there and 41% on bare conducting compounds. Against the RPA on its own structures, on Cu, Ru, Mo and TiN, r²SCAN+rVV10 bound molecules more strongly by 0.42 eV on average (44%, in 38 cases), and atoms and radicals by 0.45 eV (12%, in 17). rev-vdW-DF2 did so by 21% and 13%. In 70 random cases, two searches that were at least as thorough as this one differed by over 0.05 eV in five (by up to 1.2 eV, or about 50%), and in a sixth only one of them found a minimum with the molecule whole. So a lower structure is missed in a few per cent or more. In 25 cases, 1.3 to 2 times the area moved the energy by 0.02 eV on average (1%), and 0.19 at most. On ten metallic faces two more held layers moved CO's and O's energies by 0.06 eV on average (2%), and by 0.13 at most.", "adsorption_energy_eV": {"r²SCAN+rVV10": -1.66, "rev-vdW-DF2": -1.48, "vdW-DF2": -1.16}, "agreement": "The 3 functionals agree on the sign. They span 0.50 eV, or 30% of r²SCAN+rVV10's value.", "log10_of_the_desorption_rate_per_s": {"about": "Only an estimate, which takes the binding energy for the barrier. Its prefactor of 1e16 per second is assumed, and could be off by two or three powers of ten. Each 0.1 eV of error in the energy is about another, and r²SCAN+rVV10 mostly binds too strongly, so the true rate is probably higher, and may lie outside the range. A reaction may come first.", "150 °C": {"r²SCAN+rVV10": -4, "range_over_the_functionals": [-4, 2]}, "300 °C": {"r²SCAN+rVV10": 1, "range_over_the_functionals": [1, 6]}}, "in_r²SCAN+rVV10": {"geometry": {"about": "A bond here is a distance within 0.4 Å of the sum of two covalent radii, or 0.3 Å with H.", "binding": "Its N is bonded to 1 Ru of the surface.", "bonds_to_the_surface": {"adsorbate N (which had bonds to 2 C and 1 H) to surface Ru": {"ang": [2.28], "bond_index_ICOBI": [0.33]}}, "height_of_its_lowest_N_over_the_outermost_O_ang": 1.14, "its_most_changed_bonds_free_and_adsorbed_ang": {"C–N": [[1.455, 1.492], [1.452, 1.48]], "C–H": [[1.106, 1.092], [1.103, 1.094], [1.09, 1.086], [1.09, 1.092]]}, "angles_free_and_adsorbed_deg": {"at its bonded N": [[108.9, 109.5, 112.6], [106.8, 107.5, 108.7]]}, "largest_move_in_the_slab_but_for_H_ang": {"Ru": 0.1}, "shortest_distance_to_its_periodic_images_ang": 6.57}, "parts_of_the_energy_eV": {"straining_the_slab": 0.09, "straining_the_adsorbate": 0.15, "joining_the_two_in_those_shapes": -1.9}, "rVV10's_term_within_the_whole_eV": -0.48, "bader_charges_e": {"net_on_the_adsorbate's_atoms": 0.16, "at_its_closest_bonds_before_and_after": {"adsorbate N (which had bonds to 2 C and 1 H)": [-1.03, -1.02], "surface Ru": [-0.01, 0.14]}}, "dipole_of_the_free_adsorbate_debye": 0.9, "work_function_clean_and_covered_eV": [5.29, 4.15], "d_band_centre_of_the_clean_site_from_the_fermi_level_eV": {"Ru": -1.64}, "other_relaxed_structures": [{"binding": "Its N is bonded to 1 Ru of the surface. It donates 1 hydrogen bond.", "closest_bonds": ["adsorbate N (which had bonds to 2 C and 1 H) to surface Ru, 2.31 Å"], "energy_from_the_same_zero_eV": -1.64}, {"binding": "1 of its H is bonded to 1 Ru of the surface. It donates 1 hydrogen bond.", "closest_bonds": ["adsorbate H (which had bonds to 1 C) to surface Ru, 1.88 Å"], "energy_from_the_same_zero_eV": -1.05}], "structure": {"about": "In Å, from the slab's nearest atom, with z along the outward normal.", "cell_ang": [[10.788, 0.0, 0.0], [-5.394, 9.343, 0.0], [0.0, 0.0, 28.0]], "adsorbate": ["C -3.35 3.13 3.06", "C -3.84 2.38 1.83", "N -2.74 1.64 1.15", "C -2.51 0.37 1.87", "H -4.19 3.65 3.53", "H -2.62 3.89 2.77", "H -2.91 2.48 3.81", "H -4.62 1.65 2.06", "H -4.28 3.10 1.13", "H -1.90 2.20 1.24", "H -3.34 -0.31 1.66", "H -1.58 -0.08 1.54", "H -2.45 0.54 2.94"], "nearest_atoms_of_the_slab": ["O 0.00 0.00 0.00", "Ru -2.74 1.55 -1.13", "Ru -4.15 3.87 -1.15", "O -2.70 4.67 0.01", "O -5.41 0.00 0.01", "Ru -1.44 -0.83 -1.15", "Ru -3.99 -0.84 -1.14", "Ru -5.44 1.64 -1.15", "Ru -1.28 3.86 -1.14", "Ru -0.01 1.64 -1.14", "Ru -6.68 3.84 -1.14"]}}, "as_the_other_functionals_relaxed_it": {"rev-vdW-DF2": {"lattice_longer_by_percent": 0.5, "bond_from_its_N_to_Ru_ang": 2.29}, "vdW-DF2": {"lattice_longer_by_percent": 3.6, "bond_from_its_N_to_Ru_ang": 2.42}}, "orbital_levels_from_the_vacuum_eV": {"about": "An empty level within 1.2 eV of the vacuum is left out.", "r²SCAN+rVV10": {"free_adsorbate": {"highest_filled": -5.27}}}, "runs_below": "They are those on the slab with its adsorbate, and any that ran out of memory. The references' had like inputs, and are left out with their warnings. The first steps were stopped after six on purpose, which the DFT code can call a failure.", "run_times": ["relaxations with a learned potential, and not DFT (81 atoms): 31 s on one shared H100.", "search for poses with the learned potential PET-MAD-S 1.6.0 and D3 (81 atoms): 697 s on 16 vCPUs (Intel Xeon).", "r²SCAN+rVV10 first steps from several poses in the DFT code, 3 runs (81 atoms): 394 to 1,204 s each on 8 vCPUs (AMD EPYC).", "r²SCAN+rVV10 relaxation, 3 runs (81 atoms): 183 to 302 s each on 8 vCPUs (AMD EPYC, Intel Xeon).", "r²SCAN+rVV10 single point, 3 runs (81 atoms): 329 to 924 s each on 8 vCPUs (AMD EPYC, Intel Xeon).", "rev-vdW-DF2 relaxation (81 atoms): 421 s on 8 vCPUs (Intel Xeon).", "rev-vdW-DF2 single point (81 atoms): 121 s on 8 vCPUs (AMD EPYC).", "vdW-DF2 relaxation (81 atoms): 1,466 s on 8 vCPUs (Intel Xeon).", "vdW-DF2 single point (81 atoms): 179 s on 8 vCPUs (AMD EPYC)."]}